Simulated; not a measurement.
{"formula": "In3AsSe3", "space_group": "Pmn2_1", "property": "band gap under pressure", "method": {"name": "r²SCAN+rVV10, from cells of slightly less and more volume with the shape and atoms relaxed, at 0 K", "program": "dft", "known_error": "In our tests of r²SCAN on nine mostly stiff crystals without moments, the gap's dE/d ln V was on average 1.0 eV from the measured one and its dE/dP 7 meV per GPa, though a soft crystal's error per GPa can be many times that."}, "caution": "Some of these results are doubtful; see the notes after them.", "structure": {"cell": {"a": 4.159, "b": 16.59, "c": 5.913}, "sites": [["In", "2a", 0, 0.0657, 0], ["In", "2a", 0, 0.3004, 0.0016], ["In", "2a", 0, 0.566, 0.0095], ["As", "2a", 0, 0.433, 0.2455], ["Se", "2a", 0, 0.1826, 0.2727], ["Se", "2a", 0, 0.7041, 0.2231], ["Se", "2a", 0, 0.9282, 0.2207]], "relaxed_in": "r²SCAN+rVV10", "starting_structure": "a calculated one from the Alexandria database"}, "values": {"gap_slope_with_pressure_meV_per_GPa": 21.6, "gap_slope_with_log_volume_eV": -0.68, "least_direct_gap_slope_with_log_volume_eV": -0.68, "hydrostatic_bulk_modulus_GPa": 31.6}, "ground_state": {"method": "r²SCAN+rVV10", "program": "dft", "energy_above_hull_meV_per_atom": 18, "band_gap_eV": 0.52, "magnetic_order": "none"}, "notes_on_the_results": {"notes": ["With 2% less and more volume (steps of 0.02 in ln V), and the shape and atoms relaxed, the pressure changes by +0.67 and −0.59 GPa, which is a bulk modulus of 31.6 GPa. Each 1% of volume changes a by 0.25%, b by 0.28% and c by 0.47%.", "The r²SCAN+rVV10 gap changes by +14 meV when squeezed and by −13 meV when stretched, so dE/d ln V is −0.68 eV and dE/dP is 21.6 meV per GPa.", "The gap stays direct, so the least direct gap has nearly the same slope.", "A slope of under 1 eV in the volume is within the method's error, so even its sign is unsure.", "The remaining notes are on the crystal's structure and ground state.", "At its size, the gap in r²SCAN+rVV10 is typically 20 to 40% too narrow, by our tests, and can be under half the real one."]}, "run_times": {"this_property": ["r²SCAN+rVV10 relaxation in a fixed cell, 8 runs (14 atoms, 100 k-points): from 31 s (4 steps) to 59 s (6 steps) on 16 vCPUs (AMD EPYC), summing to 5.5 min.", "r²SCAN+rVV10 single point with band energies, 3 runs (14 atoms, bands at 34 k-points): from 18 s (72 k-points) to 21 s (60 k-points) on 16 vCPUs (AMD EPYC), summing to 58 s.", "Together these used 1.7 vCPU-hours."]}}